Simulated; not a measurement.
{"formula": "RhV4S8", "space_group": "P-1", "property": "plasma frequency and Fermi velocity", "method": {"name": "r²SCAN", "program": "The DFT code and BoltzTraP2 26.3.1", "known_error": "In our tests on 28 metals, its plasma frequencies missed the measured ones by 13% in the median and were mostly too high, most of all in the magnets Fe and FeSn, at 1.7 and 2.6 times the measured."}, "notes": ["BoltzTraP2 interpolated the bands from 1902 irreducible k-points. The sums over the Fermi surface are at 300 K, without spin–orbit coupling. The plasma frequency is Drude's, unscreened. All electrons are taken to have one mean free path λ, which isn't calculated. Correlations that make electrons heavier are left out.", "These are the figures of the magnetic order that is given, and can change much with that order.", "The remaining notes are on the crystal's structure and ground state.", "r²SCAN can give a metal moments that are too large, or that the real one lacks, and can choose the wrong order."], "caution": "Some of these results are doubtful; see the notes after them.", "structure": {"cell": {"a": 6.446, "b": 6.558, "c": 6.759, "alpha": 104.55, "beta": 106.05, "gamma": 116.4}, "sites": [["Rh", "1a", 0, 0, 0], ["V", "2i", 0.2121, 0.7058, 0.4834], ["V", "2i", 0.2365, 0.7217, 0.9772], ["S", "2i", 0.2138, 0.4492, 0.1692], ["S", "2i", 0.2186, 0.4478, 0.6657], ["S", "2i", 0.2856, 0.027, 0.8274], ["S", "2i", 0.3049, 0.0186, 0.3218]], "relaxed_in": "r²SCAN", "starting_structure": "a calculated one from the Alexandria database"}, "values": {"plasma_frequency_eV": 0.51, "rms_fermi_velocity_1e5_m_per_s": 1.26, "resistivity_times_mean_free_path_1e-16_ohm_m2": 260, "lowest_plasma_frequency_eV": 0.35, "highest_plasma_frequency_eV": 0.69, "resistivity_times_mean_free_path_along_best_axis_1e-16_ohm_m2": 168, "resistivity_times_mean_free_path_along_worst_axis_1e-16_ohm_m2": 461}, "ground_state": {"method": "r²SCAN", "program": "dft", "energy_above_hull_meV_per_atom": 18, "magnetic_order": "antiferromagnetic"}, "notes_on_the_results": {"notes": ["The plasma frequency is 0.69 eV at 9° from [101], 0.44 at 20° from [011] and 0.35 at 22° from [110], with a root mean square of 0.51. On their own k-mesh, these sums have 0.11 states per eV and atom at the Fermi level.", "The resistivity times λ is 168 × 10⁻¹⁶ Ω m² at 11° from [101], 290 at 16° from [011] and 461 at 18° from [110], with a harmonic mean of 260.", "In this method it has few carriers, whose number rests on a slight overlap of the bands, so these figures are only rough.", "The remaining notes are on the crystal's structure and ground state.", "The crystal's relaxation began in space group C2/m with 13 atoms in the primitive cell, and didn't keep that symmetry.", "The ground state's bands, in r²SCAN, touch or overlap only slightly, and that functional can close a real gap."]}, "run_times": {"this_property": ["r²SCAN single point with band energies, 12 runs (26 atoms, 224 k-points, spin-polarised): from 67 s (bands at 86 k-points) to 2.3 min (bands at 320 k-points) on 16 vCPUs (AMD EPYC), summing to 24 min.", "BoltzTraP2, band interpolation and Boltzmann transport, 4 runs (26 atoms, 12 bands): from 2 s (86 irreducible k-points) to 14 s (1,902 irreducible k-points) on 4 vCPUs (AMD EPYC), summing to 22 s.", "Together these used 6.3 vCPU-hours."]}}